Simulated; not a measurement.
{"formula": "Ta2GaC", "space_group": "P6_3/mmc", "property": "dilute substitutional solute", "of": {"solute": "O", "on_the_site_of": "C"}, "method": {"name": "r²SCAN supercell, relaxed in a fixed cell and corrected for its strain", "program": "dft", "known_error": "In pure non-magnetic metals, plain r²SCAN missed 22 measured heats of solution by 0.13 eV on average and up to 0.5, 32 changes of volume by 0.6 Å³ and up to 3.8, with transition metals' the worst, and 18 bindings with a vacancy by 0.07 eV and up to 0.2, and all three heats at saturation were 0.3 to 0.7 eV too high; no compound was checked."}, "notes": ["One atom of O took the place of one of C in a supercell of 72 atoms that repeats every 9.3 Å, and the atoms were relaxed in the fixed cell.", "The values leave out spin–orbit coupling."], "structure": {"cell": {"a": 3.105, "c": 13.572}, "sites": [["Ta", "4f", "1/3", "2/3", 0.5909], ["Ga", "2c", "1/3", "2/3", 0.25], ["C", "2a", 0, 0, 0]], "relaxed_in": "r²SCAN", "starting_structure": "a calculated one from the Materials Project"}, "values": {"replaces": "C", "heat_of_solution_from_its_element_eV": -1.4, "chemical_potential_of_the_replaced_atom_for_that_heat_from_its_element_eV": -1.09, "heat_of_solution_at_saturation_eV": 2.72, "change_of_volume_Å3_per_solute_atom": -0.1}, "ground_state": {"method": "r²SCAN", "program": "dft", "energy_above_hull_meV_per_atom": 0, "magnetic_order": "none"}, "notes_on_the_results": {"notes": ["Its heat of solution on C is −1.40 eV, counted from O₂ molecules, so dissolving it gives off heat. That is for the growth of the host that favours the solute most, with a chemical potential, counted from the element at 0 K, of −1.09 eV for C, in equilibrium with solid Ta₅Ga₃C from our own calculations and solid Ta₂C from the Materials Project. At saturation the heat on C is 2.72 eV, with chemical potentials, counted from the elements at 0 K, of −4.13 eV for O and −1.09 eV for C, in equilibrium with solid Ta₅Ga₃C from our own calculations, solid Ta₂C from the Materials Project and solid Ta₂O₅ (structure by analogy). That heat depends on how stable solid Ta₅Ga₃C and solid Ta₂O₅ really are, for which only a predicted structure was used. The higher the heat at saturation, the less dissolves there. The other elements' sites weren't calculated, and may be cheaper.", "Relaxing moves the nearest atoms: 6 Ta by 0.05 Å outwards. The O stays on the site, and as nearest neighbours has 6 Ta at 2.23 Å. By the cell's stress and the host's bulk modulus, each atom of O would hardly change the crystal's volume, by −0.1 Å³. This state has no moments, and no run started with one on the solute.", "No site between the atoms was calculated. The cell was relaxed again after the O had been pushed 0.3 Å off its place, so that no symmetry could hold it. That gained no more than 0.02 eV. A lower form may still have been missed. Zero-point motion and the entropy of vibrations are left out."]}, "run_times": {"this_property": ["Choice of a supercell: 2 s on 16 vCPUs (AMD EPYC).", "r²SCAN single point, 3 runs (8 atoms, 2,205 k-points): 11 to 18 s each on 4 vCPUs (Intel Xeon), summing to 44 s.", "r²SCAN single point, 2 runs (72 atoms): 52 s (18 k-points, spin-polarised) and 92 s (245 k-points) on 16 vCPUs (AMD EPYC).", "r²SCAN relaxation in a fixed cell (72 atoms, 18 k-points, 5 steps): 32 s on 16 vCPUs (AMD EPYC).", "r²SCAN relaxation in a fixed cell (72 atoms, 18 k-points, 5 steps): 90 s on 4 vCPUs (Intel Xeon 6975P-C).", "r²SCAN relaxation in a fixed cell (72 atoms, 18 k-points, 5 steps): 79 s on 16 vCPUs (AMD EPYC).", "Together these used 77 vCPU-minutes.", "Its runs, timed or not, include those on the perfect crystal, but not any shared ones behind its elements' energies and its competing phases."]}}